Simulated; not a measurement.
{"formula": "Y2MnCrO6", "space_group": "P2_1/c", "property": "dielectric response", "method": {"name": "r²SCAN+U (U = 1.7 eV on Mn and 1 eV on Cr) finite displacements for the vibrations and the Born charges, by forces and Berry phases, and HSE06 perturbation theory for the electronic permittivity, at 0 K, in its magnetic order and averaged over that order's domains", "program": "dft", "known_error": "In our tests of this method on magnetic insulators in which HSE06 gave a value, most of them with a U, the electronic permittivity was typically 5% from the measured one (12 crystals, whose mean errors reached 10%), and the static one typically 7% (15, many measured at room temperature, whose mean errors reached 21%)."}, "notes": ["Perturbation theory here doesn't take r²SCAN with spin, so the electronic permittivity is HSE06's, on the same structure.", "The indices and the reflectance, at normal incidence, hold well below the gap and above the vibrations, and the polarisability is by Clausius and Mossotti's relation. A single permittivity is a mean over directions, and the single index and the reflectance follow from the mean electronic permittivity. The principal indices are listed lowest first, and the birefringence is their spread.", "Tensors have x along a and y in the plane of a and b, and a Born tensor is that of the atom at its site's listed position, with a row for each direction of the field. An element's sites are numbered in the structure's order.", "The listed frequencies are harmonic, at Γ and transverse, with each degenerate set given once. Stability away from Γ wasn't calculated.", "The remaining notes are on the crystal's structure and ground state.", "In our tests on oxides, the gap in r²SCAN with a U missed measured ones by 0.5 eV on average, and was about as often too wide as too narrow.", "r²SCAN+U can choose the wrong magnetic order, or give one to a crystal that really has none."], "caution": "Some of these results are doubtful; see the notes after them.", "values": {"static_permittivity": 16.5, "electronic_permittivity": 4.82, "ionic_permittivity": 11.6, "refractive_index": 2.2, "principal_refractive_indices": [2.146, 2.207, 2.234], "birefringence": 0.088, "reflectance_below_the_gap": 0.14, "electronic_polarisability_Å3_per_formula_unit": 14.9, "static_permittivity_tensor": [[16.8, 0, 0.3], [0, 18.0, 0], [0.3, 0, 14.6]], "electronic_permittivity_tensor": [[4.65, 0, 0.09], [0, 4.99, 0], [0.09, 0, 4.83]], "born_charges_e": [{"site": "Y", "mean": 3.85, "tensor": [[3.67, -0.01, -0.04], [-0.02, 4.08, 0.49], [0.09, -0.06, 3.81]]}, {"site": "Mn", "mean": 3.33, "tensor": [[3.41, -0.06, 0.26], [0.37, 3.75, -0.02], [0.68, 0.28, 2.84]]}, {"site": "Cr", "mean": 3.36, "tensor": [[3.35, 0.39, -0.27], [-0.22, 3.23, -0.18], [-0.04, 0.09, 3.51]]}, {"site": "O1", "mean": -2.39, "tensor": [[-1.98, 0.12, 0.09], [0.4, -2.91, 0.19], [-0.18, 0.75, -2.28]]}, {"site": "O2", "mean": -2.39, "tensor": [[-3.15, 0.09, 0.06], [0.06, -2.14, 0.19], [0.02, 0.19, -1.89]]}, {"site": "O3", "mean": -2.42, "tensor": [[-1.92, 0.06, -0.11], [0.17, -2.52, 0.62], [-0.25, 0.61, -2.82]]}], "infrared_active_frequencies_cm-1": [109, 143, 162, 183, 185, 196, 206, 227, 234, 275, 293, 307, 317, 320, 327, 340, 349, 360, 370, 379, 409, 411, 419, 457, 475, 513, 513, 524, 536, 548, 562, 576, 585], "permittivity_that_each_adds": [0.0, 0.1, 0.01, 1.73, 0.15, 0.42, 1.85, 0.0, 0.63, 0.42, 0.53, 0.07, 0.06, 0.27, 0.1, 0.14, 0.2, 0.0, 0.02, 1.4, 0.09, 1.09, 0.1, 1.03, 0.26, 0.0, 0.04, 0.02, 0.15, 0.04, 0.45, 0.06, 0.18], "other_optical_frequencies_cm-1": [146, 149, 168, 181, 187, 218, 269, 282, 313, 320, 325, 355, 372, 407, 447, 480, 487, 489, 494, 528, 538, 582, 640, 662], "highest_polar_longitudinal_frequency_cm-1": 712}, "structure": {"cell": {"a": 7.511, "b": 5.257, "c": 5.641, "beta": 90.42}, "sites": [["Y", "4e", 0.2503, 0.0184, 0.4263], ["Mn", "2a", 0, 0, 0], ["Cr", "2b", 0.5, 0, 0], ["O", "4e", 0.0549, 0.203, 0.6792], ["O", "4e", 0.2506, 0.6108, 0.5373], ["O", "4e", 0.4448, 0.193, 0.698]], "relaxed_in": "r²SCAN+U (U = 1.7 eV on Mn and 1 eV on Cr)", "starting_structure": "a calculated one from the Materials Project"}, "ground_state": {"method": "r²SCAN+U", "program": "dft", "energy_above_hull_meV_per_atom": 9, "magnetic_order": "antiferromagnetic"}, "notes_on_the_results": {"notes": ["Of the 11.6 that the ions add to the mean permittivity, 1.85 comes from the vibration at 206 cm⁻¹ (kinetic energy 45% Y, 30% O and 21% Cr), 1.73 from that at 183 cm⁻¹ (46% O, 29% Y, 14% Cr and 12% Mn) and 1.40 from that at 379 cm⁻¹ (56% O and 34% Cr). The lowest vibration that adds 0.1 or more is at 143 cm⁻¹ (70% Y and 14% Mn), and adds 0.10. The polar vibrations' mean frequency, weighted by what each adds and taken over inverse squares, is 259 cm⁻¹.", "The lowest optical vibration's kinetic energy is 72% Y and 14% O, and the highest one's 100% O.", "Where the gap without exact exchange is narrow or closed, as it is here, HSE06's electronic permittivity can be far off.", "The structure's symmetry forbids piezoelectricity.", "For comparison, the crystal was relaxed again and calculated wholly in PBEsol, with a U of 2.8 eV on Cr and 3.9 eV on Mn. Its volume there is 1.1% smaller. That gives a mean electronic permittivity of 6.31 and a static one of 18.0, with the lowest vibration at 105 cm⁻¹. That relaxation, and any run in PBEsol with phonons or Berry phases, count in this record's times, but not in its values."]}, "run_times": {"this_property": ["r²SCAN+U finite-difference Γ-point phonons with their ground state (40 atoms, 50 k-points, spin-polarised): 3.1 h on 16 vCPUs (AMD EPYC).", "r²SCAN+U single point with Berry-phase polarisation, 61 runs (40 atoms, 147 k-points, spin-polarised): 5.4 to 20 min each on 32 vCPUs (AMD EPYC), summing to 11 h.", "HSE06 single point (40 atoms, 18 k-points, spin-polarised): 17 min on 16 vCPUs (AMD EPYC).", "HSE06 DFPT permittivity and Born charges with their ground state (40 atoms, 18 k-points, spin-polarised): 1.9 h on 32 vCPUs (AMD EPYC).", "PBEsol+U single point, 3 runs (40 atoms, spin-polarised): from 21 s (24 k-points) to 74 s (100 k-points) on 16 vCPUs, summing to 2.0 min.", "PBEsol+U search for the lowest filling of the orbitals (40 atoms, 9 k-points, spin-polarised, light settings): 47 s on 4 vCPUs (AMD EPYC).", "PBEsol+U relaxation (40 atoms, 24 k-points, spin-polarised, 7 steps): 54 s on 16 vCPUs (AMD EPYC).", "PBEsol+U single point with band energies, 2 runs (40 atoms, 100 k-points, spin-polarised): 90 s (bands at 34 k-points) and 2.1 min (bands at 57 k-points) on 16 vCPUs (AMD EPYC).", "PBEsol+U DFPT Γ-point phonons, permittivity and Born charges with their ground state (40 atoms, 60 k-points, 320-point k-mesh for the field's response in a reduced basis, spin-polarised): 1.7 h on 32 vCPUs (AMD EPYC).", "Together these used 533 vCPU-hours."]}}